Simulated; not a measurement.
{"formula": "VPdAsO", "space_group": "P4/nmm", "property": "orbital make-up of the electronic states", "method": {"name": "r²SCAN, with Löwdin's projections of the states", "program": "our DFT code", "known_error": "In our tests on 61 crystals, our DFT code and VASP agreed within 0.05 eV on a centre and 1 point on a share nine times in ten, but another choice of orbitals often changes a share by 10 to 60% of itself, and typically moves a centre by 0.1 eV, or by 0.3 for an early metal's d and 0.7 for a metal's p."}, "notes": ["Our DFT code projects the states on free atoms' orbitals, made orthogonal by Löwdin's method, and our own script averages over energy, so counts and shares are approximate.", "A shell's centre is the mean energy of the middle 80% of its filled states, over all its element's atoms, and its marks are the means around their 10% and 90% points. Its count includes its share of the bonds, so a formally empty shell has one too.", "What a shell has below the lowest energy that is counted, as in the 2s bands of N, O and F, is left out, so its count can be short.", "Energies are from the Fermi level, and states are counted down to −12 eV, or −17 for As 4s. A shell may have gaps between its marks, so its centre is a mean and needn't be a level. Weight in a distant band can pull a mark far out, and the centre too.", "Densities of states are of both spins, and are converged to about 5%, except beside narrow peaks and in dips. Those at the Fermi level are averaged over about 0.1 eV, so beside a steep edge they take in its tail.", "The rest of the states lies in shells that aren't named, such as most elements' outer s, or in no orbital, as between the atoms. Most metals' empty p shells aren't projected on, so their neighbours' counts and shares take in part of that weight.", "The remaining notes are on the crystal's structure and ground state.", "r²SCAN can give a metal moments that are too large, or that the real one lacks, and can choose the wrong order."], "values": {"filled_shells": {"V 3d": {"electrons_per_atom": 3.3, "centre_eV": -2.23, "lower_mark_eV": -6.4, "upper_mark_eV": -0.3}, "Pd 4d": {"electrons_per_atom": 9.2, "centre_eV": -3.66, "lower_mark_eV": -5.8, "upper_mark_eV": -1.4}, "As 4s": {"electrons_per_atom": 1.8, "centre_eV": -11.14, "lower_mark_eV": -12.2, "upper_mark_eV": -4.8}, "As 4p": {"electrons_per_atom": 3.6, "centre_eV": -3.39, "lower_mark_eV": -6.1, "upper_mark_eV": -0.4}, "O 2p": {"electrons_per_atom": 4.9, "centre_eV": -5.59, "lower_mark_eV": -7.2, "upper_mark_eV": -3.7}}, "states_at_the_fermi_level_per_eV_per_atom": 0.67, "mean_states_per_eV_per_atom_in_ranges_from_the_fermi_level": {"−1.5 to 0 eV": 0.69, "−0.3 to 0 eV": 0.72, "0 to 0.3 eV": 0.6, "0 to 1.5 eV": 0.56}, "shares_at_the_fermi_level_percent": {"As 4p": 34, "V 3d": 31, "Pd 4d": 22, "O 2p": 6, "As 4s": 2, "the rest": 6}, "states_at_the_fermi_level_per_eV_per_atom_of_its_element": {"V 3d": 0.84, "Pd 4d": 0.58, "As 4s": 0.048, "As 4p": 0.91, "O 2p": 0.15}}, "structure": {"origin_choice": 2, "cell": {"a": 3.637, "c": 9.072}, "sites": [["V", "2c", 0.25, 0.25, 0.4008], ["Pd", "2a", 0.75, 0.25, 0], ["As", "2c", 0.25, 0.25, 0.8028], ["O", "2b", 0.75, 0.25, 0.5]], "relaxed_in": "r²SCAN", "starting_structure": "a calculated one from the Open Quantum Materials Database"}, "ground_state": {"method": "r²SCAN", "program": "our DFT code", "energy_above_hull_meV_per_atom": 412, "magnetic_order": "antiferromagnetic"}, "repeats": [{"of": "the analysis of the shells", "report": ["Our own script projected VASP's r²SCAN states of our DFT code's structure on free atoms' orbitals, made orthogonal by Löwdin's method, so counts and shares are approximate.", "Filled states per atom, of the shells that this analysis covers, with their centre, and in brackets their mean energies around the 10% and the 90% mark: V 3d, 3.3 electrons at −2.23 eV (−6.39 to −0.32); Pd 4d, 9.2 electrons at −3.66 eV (−5.74 to −1.41); As 4s, 1.8 electrons at −11.20 eV (−12.18 to −5.06); As 4p, 3.6 electrons at −3.40 eV (−6.06 to −0.43); O 2p, 4.9 electrons at −5.59 eV (−7.15 to −3.68).", "Energies are from the Fermi level, and states are counted down to −12 eV, or −17 for As 4s. A shell may have gaps between its marks, and a little weight in a distant band can pull either one far out."]}, {"of": "the analysis of the Fermi level", "report": ["Our own script projected VASP's r²SCAN states of our DFT code's structure on free atoms' orbitals, made orthogonal by Löwdin's method, so counts and shares are approximate.", "States at the Fermi level, per eV and per atom of each element: V 3d 0.828, Pd 4d 0.591, As 4s 0.046, As 4p 0.913 and O 2p 0.151. So the states there are 31% V 3d, 22% Pd 4d, 2% As 4s, 34% As 4p, 6% O 2p and 6% in other orbitals.", "All the states, of both spins, per eV and atom: 0.673 at the Fermi level. Below it they average 0.722 over 0.3 eV and 0.693 over 1.5 eV, and above it 0.600 and 0.560.", "Within 1.5 eV of the Fermi level, and averaged over about 0.1 eV, that density is highest (0.99) at −1.00 eV, and stays above half of that from −1.43 to −0.73 eV. It is lowest (0.31) at the upper end of that range."]}], "notes_on_the_results": {"notes": ["Within 1.5 eV of the Fermi level the density of states, per eV and atom and averaged over about 0.1 eV, is highest (1.00) at −1.00 eV. It stays above half of that from −1.38 to −0.73 eV. Within 1.5 eV of the Fermi level it is lowest (0.29) at the upper end of that range."]}, "run_times": {"this_property": ["Our DFT code, r²SCAN single point with density of states (16 atoms, 300 k-points, 1,296-point k-mesh for the density of states, spin-polarised): 67 s on 16 vCPUs (AMD EPYC)."]}}